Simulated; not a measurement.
{"step": "Al(CH3CH(CH2)CH3)2(Me-amd)* → Al(CH3CH(CH2)CH3)(Me-amd)* + CH3CH(CH2)CH3*", "abbreviations": {"CH3CH(CH2)CH3": "isobutyl, C4H9", "Me-amd": "N,N'-dimethylacetamidinate, C4H9N2"}, "face": "NiAl(100)", "about": "Part of a network of reactions for the thermal atomic layer deposition of NiAl on itself. The slab was cut from the crystal at rev-vdW-DF2's lattice (a = 2.881 Å), and is 8.6 Å thick, with its lowest 57% of atoms held and Al outermost. In rev-vdW-DF2 its surface energy is 26% above that of the lowest face that was tried, (110), at chemical potentials midway between those of the film's equilibria with its two neighbouring solids. In rev-vdW-DF2's tests of this slab with Cl, CO and an adatom, a finer k-mesh than the energies' moved an energy of adsorption by up to 0.02 eV (1.4%), a wider cell (where the site was the same) by 0.007 eV (0.4%), and more held layers by 0.03 eV (1.9%), where the percentages are of those energies' mean size.", "method": "Plane-wave PAW DFT in our DFT code. rev-vdW-DF2 made the structures and vibrations, from starts that learned potentials proposed, and r²SCAN+rVV10, optB88-vdW and RPBE are single points on those structures. optB88-vdW is close kin to rev-vdW-DF2, so their agreement shows little, and RPBE has no dispersion, so it binds large fragments too weakly. A star marks what is adsorbed. Each fragment is alone in its cell on a clean face, where a film that grows is crowded and rough. Energies are electronic, with no zero-point energy unless they say so. The slab is Al72Ni54, with its lowest 72 atoms held, in a cell of 1.49 nm² by 27.5 Å, with a dipole correction. Its k-mesh is 2×2 shifted for structures and 3×3 shifted for energies, which are extrapolated from a Gaussian smearing of 0.2 eV. Each energy had a search for lower electronic states. rev-vdW-DF2's also tested for a magnet, and the other methods have spin only where it found one. Wavenumbers are with the slab held still, so by the reduced mass the stretch of a bond to one of its atoms is too low, by up to about half where that atom is much the lighter. Reactants and products are each at their lowest found, and apart, from runs that aren't among those timed here. Free molecules and solids were relaxed in rev-vdW-DF2 too, in cells and meshes of their own, and each method has one cutoff for them and the slab. Atoms count as bonded within 1.22 times the sum of their covalent radii plus 0.1 Å, and hollows of different stacking aren't told apart.", "search": "The learned potential PET-MAD began 36 scans and 80 guesses with the bonds half made, and refined the lowest, which it also tried at 24 other places. Another learned potential climbed from 32 copies of the lowest tops. A second search began from a low pose of Al(CH3CH(CH2)CH3)2(Me-amd)* that DFT had relaxed. DFT tried 3 of the lowest paths, and a lower one may exist. Moves between sites and conformers are taken to be faster than the step. One calculator jumped between all these structures, which is the likely cause of any warning on its trajectory's energy.", "known_errors": ["Against 15 barriers of small molecules on Ru, Rh, Ir and NiAl, derived from measurements (three are those of functionals that match molecular beams, one of them RPBE), the mean absolute error was 0.41 eV (46% of the mean size) in rev-vdW-DF2, 0.50 (55%) in r²SCAN+rVV10, 0.35 (39%) in optB88-vdW and 0.16 (18%) in RPBE. On average rev-vdW-DF2 put the 7 from the gas 0.56 eV (77%) too low, the 5 splittings on the surface 0.29 eV (31%) too low and the 3 recombinations 0.28 eV (22%) too high. In rev-vdW-DF2, 29 differences between them of over 0.2 eV (0.87 on average) were 58% off, and 86% had the right sign. So rev-vdW-DF2 missed our pass mark (0.2 eV and 25%, with differences under 50% off and 85% right in sign). RPBE met it. Trends between faces are barely tested. No measured case had a halogen, a precursor or a large ligand, or was on Mo or a silicide.", "In all 26 whole reactions that were checked against tabulated enthalpies (of metal halides, carbonyls and RuO₄), all four methods put the way from the gaseous precursor to the film too far uphill, by a mean 1.6 to 1.9 eV a molecule (47% to 57% of the mean size). Their spread doesn't show this error, and how it's shared among the steps is unknown.", "A random 162 steps were searched again on PET-MAD alone, about three times as hard and from another seed. In rev-vdW-DF2 its top was over 0.1 eV lower (about 14% of a typical barrier) in 24, and that much higher in 11. Only 10 of the lower ones were converged saddles that lead to the products, and those were at most 0.5 eV lower.", "As a test of the program alone, VASP made r²SCAN+rVV10 single points on the same structures for 1099 steps of smaller fragments without spin. Its barriers differed from our DFT code's by a mean 0.004 eV (0.6% of their mean size), and by at most 0.03."], "outcome": "The top is a saddle that was converged on DFT's forces, with a negative curvature along its mode. DFT relaxations from its two sides gave the structures before and after it. Those could stop at 0.05 eV/Å, so either may be a shelf and no true minimum. The saddle's mode hardly changes the reacting Al–C distance, so it's mainly another motion, such as a turn, a slide or an approach to the slab.", "top_above_the_reactants_eV": {"rev-vdW-DF2": 0.09, "r²SCAN+rVV10": 0.07, "optB88-vdW": 0.12, "RPBE": 0.17, "range": "0.10 eV, 89% of their mean size (0.05 eV without RPBE)"}, "top_above_the_free_molecule_eV": {"rev-vdW-DF2": -2.99, "r²SCAN+rVV10": -3.3, "optB88-vdW": -3.11, "RPBE": -0.53, "range": "2.77 eV, 112% of their mean size (0.31 eV without RPBE)", "signs": "agree"}, "reaction_energy_eV": {"rev-vdW-DF2": -0.9, "r²SCAN+rVV10": -0.88, "optB88-vdW": -0.88, "RPBE": -1.1, "range": "0.22 eV, 23% of their mean size (0.02 eV without RPBE)", "signs": "agree"}, "rates": {"about": "By transition-state theory, at kT/h over the highest in free energy of the top and the two sides, with no tunnelling, diffusion or count of equivalent paths. Where two fragments meet, a constant is per site, and is to be multiplied by both coverages. The adsorbate's atoms vibrate harmonically on a rigid slab, with imaginary modes and those under 50 cm⁻¹ raised to that, which understates the entropy of what is loosely bound.", "°C": [200, 300, 400], "forward": {"rev-vdW-DF2_zero_point_change_to_the_top_eV": -0.02, "rev-vdW-DF2_prefactor_over_the_top_at_300_°C_per_s": "2.7e+12", "log10_rate_constant_per_s": {"rev-vdW-DF2": [11.7, 11.8, 11.9], "r²SCAN+rVV10": [11.9, 12.0, 12.1], "optB88-vdW": [11.3, 11.6, 11.7], "RPBE": [10.8, 11.1, 11.4], "range": [1.1, 0.9, 0.7], "range_without_RPBE": [0.6, 0.4, 0.4]}}, "backward": {"rev-vdW-DF2_zero_point_change_to_the_top_eV": 0.03, "rev-vdW-DF2_prefactor_over_the_top_at_300_°C_per_s": "5.3e+11", "log10_rate_constant_per_s": {"rev-vdW-DF2": [0.9, 2.7, 4.1], "r²SCAN+rVV10": [1.3, 3.1, 4.4], "optB88-vdW": [0.8, 2.7, 4.0], "RPBE": [-2.1, 0.3, 2.0], "range": [3.4, 2.8, 2.4], "range_without_RPBE": [0.5, 0.4, 0.4]}}, "from_the_gas": {"about": "Of an ideal gas that is trapped at every collision, and then either leaves or takes this step, on 15 sites a nm².", "collisions_per_site_and_s_at_10_Pa": [5400.0, 4900.0, 4500.0], "log10_chance_per_collision": {"rev-vdW-DF2": [0.0, 0.0, 0.0], "r²SCAN+rVV10": [0.0, 0.0, 0.0], "optB88-vdW": [0.0, 0.0, 0.0], "RPBE": [-4.3, -5.2, -5.9], "range": [4.3, 5.2, 5.9], "range_without_RPBE": [0.0, 0.0, 0.0]}}}, "in_rev-vdW-DF2": {"apart": {"Al(CH3CH(CH2)CH3)2(Me-amd)*": "Al to 2 Al; H to 1 Al; N to 1 Al; C to 1 Al; N to 2 Al", "Al(CH3CH(CH2)CH3)(Me-amd)*": "Al to 3 Al; N to 1 Al; C to 1 Al; N to 2 Al", "CH3CH(CH2)CH3*": "C to 1 Al"}, "along_the_path": {"before": {"eV_against_the_top_on_the_structures_mesh": -0.08, "parting_Al1–C15_Å": 2.07, "bonded": "Al to 2 Al; H to 1 Al; N to 1 Al; C to 1 Al; N to 2 Al"}, "top": {"eV_against_the_top_on_the_structures_mesh": 0.0, "parting_Al1–C15_Å": 2.2, "bonded": "Al to 3 Al; C to 1 Al (×2); N to 1 Al; N to 2 Al"}, "after": {"eV_against_the_top_on_the_structures_mesh": -0.12, "parting_Al1–C15_Å": 2.87, "bonded": "Al to 2 Al; C to 1 Al (×2); N to 1 Al; N to 2 Al"}}, "at_the_top": {"bonds_to_the_slab_Å": {"Al1–Al(s)": [2.57, 2.91, 3.05], "C15–Al(s)": [2.3], "N32–Al(s)": [2.0], "C33–Al(s)": [2.13], "N38–Al(s)": [2.0, 2.05]}, "own_bonds_Å": {"Al1–C2": 2.01, "C2–C5": 1.55, "C5–C7": 1.53, "C5–C11": 1.53, "Al1–C15": 2.2, "C15–C18": 1.56, "C18–C20": 1.53, "C18–C24": 1.53, "Al1–N32": 2.07, "C28–N32": 1.49, "N32–C33": 1.51, "C33–C34": 1.53, "C33–N38": 1.55, "N38–C39": 1.49}, "bader_charge_e": "not given, as its basins were doubtful", "work_function_eV": {"clean": 4.24, "with_it": 3.63}, "largest_move_of_a_slab_atom_Å": 0.24, "wavenumbers_cm-1": "57i 41 47 54 74 86 100 116 128 131 146 166 194 201 204 227 235 238 242 249 250 261 273 284 290 299 307 337 340 348 363 384 395 401 425 429 456 517 519 554 616 639 665 709 746 796 804 893 896 913 935 938 942 962 970 1002 1011 1028 1040 1045 1056 1058 1098 1099 1122 1137 1140 1149 1150 1154 1181 1190 1284 1295 1304 1315 1338 1339 1341 1353 1359 1365 1385 1392 1399 1410 1418 1424 1426 1426 1428 1433 1442 1444 1446 1446 1448 1454 1459 2737 2802 2881 2905 2905 2905 2910 2916 2919 2924 2933 2950 2958 2968 2969 2971 2972 2976 2981 2984 2986 2989 2994 2998 3006 3014 3052", "structure_Å": "Al1 0.00 0.00 2.21; C2 0.89 -0.45 3.96; H3 1.16 0.45 4.53; H4 0.17 -0.99 4.59; C5 2.18 -1.29 3.77; H6 2.11 -1.90 2.84; C7 2.40 -2.27 4.93; H8 1.55 -2.97 5.03; H9 2.51 -1.73 5.88; H10 3.31 -2.87 4.77; C11 3.39 -0.38 3.61; H12 4.31 -0.95 3.39; H13 3.24 0.34 2.79; H14 3.56 0.20 4.53; C15 -0.90 1.99 2.42; H16 -1.82 1.59 2.87; H17 -1.38 2.82 1.83; C18 -0.05 2.70 3.53; H19 0.98 2.31 3.52; C20 -0.67 2.42 4.90; H21 -1.66 2.90 4.97; H22 -0.04 2.82 5.71; H23 -0.80 1.34 5.08; C24 0.04 4.21 3.33; H25 0.62 4.68 4.14; H26 0.56 4.47 2.38; H27 -0.96 4.68 3.30; C28 -0.96 -2.69 2.80; H29 0.13 -2.84 2.83; H30 -1.40 -3.64 2.45; H31 -1.31 -2.48 3.82; N32 -1.28 -1.58 1.86; C33 -2.77 -1.29 1.75; C34 -3.34 -0.66 3.01; H35 -2.89 0.31 3.22; H36 -4.42 -0.48 2.88; H37 -3.21 -1.28 3.92; N38 -3.57 -2.57 1.43; C39 -4.17 -3.27 2.60; H40 -4.94 -2.66 3.10; H41 -3.42 -3.57 3.34; H42 -4.67 -4.18 2.24; Al(s) -0.66 1.93 0.14; Al(s) 1.36 -0.01 0.03; Al(s) -0.73 -1.94 -0.02; Al(s) -2.83 -0.06 0.01; Al(s) -4.81 -2.03 -0.05; Al(s) -2.86 -3.85 -0.02"}}, "notes": ["Whatever has over nine atoms other than H is in a wider cell than the rest. Each energy is taken against its own cell's clean slab.", "No barrier was sought between the gas and its adsorbed state."], "run_times": ["a search for a fragment's poses with the learned potential PET-MAD (168 atoms): 2,061 s on 16 vCPUs (AMD EPYC).", "a search for a step's saddles with the learned potential PET-MAD, 2 runs (168 atoms): 4,309 to 6,177 s each on 16 vCPUs (AMD EPYC, Intel Xeon).", "rev-vdW-DF2 search for a saddle and its ends in our DFT code, with the learned potential PET-MAD choosing the steps, 5 runs (168 atoms): 413 to 5,961 s each on 16 vCPUs (AMD EPYC, Intel Xeon).", "rev-vdW-DF2 relaxation of a slab in our DFT code (126 atoms): 69 s on 16 vCPUs (Intel Xeon).", "rev-vdW-DF2 single point on a slab in our DFT code, with a search for lower electronic states, 3 runs (126 to 168 atoms): 41 to 1,476 s each on 16 vCPUs (AMD EPYC, Intel Xeon).", "r²SCAN+rVV10 single point on a slab in our DFT code, with a search for lower electronic states, 2 runs (126 to 168 atoms): 268 to 311 s each on 16 vCPUs (AMD EPYC, Intel Xeon).", "optB88-vdW single point on a slab in our DFT code, with a search for lower electronic states, 2 runs (126 to 168 atoms): 136 to 259 s each on 16 vCPUs (Intel Xeon).", "RPBE single point on a slab in our DFT code, with a search for lower electronic states, 2 runs (126 to 168 atoms): 82 to 196 s each on 16 vCPUs (AMD EPYC, Intel Xeon).", "searches for saddles and their ends with a learned potential, and not DFT (168 atoms): 35 s on one shared H100.", "rev-vdW-DF2 force constants of an adsorbate by finite differences in our DFT code, 7 runs (168 atoms): 932 to 3,669 s each on 16 vCPUs (AMD EPYC, Intel Xeon)."]}